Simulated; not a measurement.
{"formula": "Sb2OSeS", "space_group": "C2/m", "property": "quasiparticle band gap", "method": {"name": "G₀W₀ from r²SCAN, without phonons or spin–orbit coupling, but for the values that name the coupling", "program": "dft", "known_error": "In our tests on 25 oxides such as SnO₂, CaO and LaAlO₃, G₀W₀ from r²SCAN missed 12 measured band gaps by 0.4 eV on average, either way, and lay 0.3 above 13 edges of absorption."}, "notes": ["For the gap with spin–orbit coupling, each band edge is moved as the coupling moves it in r²SCAN.", "The DFT code gives the quasiparticle levels, and our own scripts extrapolate them in plane waves and k-points and interpolate them onto a denser mesh of k-points.", "Coordinates of k are in the reciprocal axes of the conventional cell."], "caution": "Some of these results are doubtful; see the notes after them.", "values": {"band_gap_eV": 1.83, "gap_type": "indirect, but nearly direct", "valence_top_at": "zone-boundary point k = (1, 0, 0)", "conduction_bottom_at": "zone-boundary point k = (1, 0, −0.5)", "least_direct_gap_eV": 1.85, "least_direct_gap_at": "zone-boundary point k = (1, 0, −0.5)", "numerical_error_eV": 0.07, "quasiparticle_weight_at_valence_top": 0.77, "quasiparticle_weight_at_conduction_bottom": 0.79, "gap_between_the_same_states_in_r²SCAN_eV": 1.26, "gap_between_the_same_states_with_bare_exchange_eV": 6.4, "band_gap_with_spin_orbit_eV": 1.79, "gap_type_with_spin_orbit": "direct, or nearly so", "valence_top_with_spin_orbit_at": "zone-boundary point k = (1, 0, −0.5)", "least_direct_gap_with_spin_orbit_eV": 1.79}, "structure": {"cell": {"a": 11.244, "b": 4.07, "c": 10.275, "beta": 103.62}, "sites": [["Sb", "4i", 0.1147, 0, 0.388], ["Sb", "4i", 0.2014, 0, 0.8669], ["O", "4i", 0.2554, 0, 0.0689], ["Se", "4i", 0.4171, 0, 0.808], ["S", "4i", 0.3355, 0, 0.4125]], "relaxed_in": "r²SCAN+rVV10", "starting_structure": "a calculated one, made by putting other elements into a structure from the Materials Project or the Crystallography Open Database and relaxing it with the learned potential PET-OMat"}, "ground_state": {"method": "r²SCAN+rVV10", "program": "dft", "energy_above_hull_meV_per_atom": 3, "band_gap_eV": 1.22, "band_gap_with_spin_orbit_eV": 1.18, "magnetic_order": "none"}, "notes_on_the_results": {"notes": ["G₀W₀ starts from r²SCAN without rVV10, whose gap on this structure is 1.25 eV.", "Other k-points, in another valley or along a flat band, lie so near an edge in energy that whether the gap is direct is too close to tell. Taken at face value, the valence band is 0.01 eV lower at a point near k = (1, 0.17, 0) than at the zone-boundary point k = (1, 0, 0), and the conduction band is 0.04 eV higher at the zone-boundary point k = (1, 0, 0) than at the zone-boundary point k = (1, 0, −0.5).", "In r²SCAN+rVV10 the valence-band top is at the zone-boundary point k = (1, 0, −0.5), where G₀W₀'s band is too near its own top to tell which is higher.", "On 72 k-points, with the screening and the empty bands cut off at 100 eV, G₀W₀'s gap is an unconverged 1.59 eV. Extrapolating the mesh, from 25 and 72 points, changes that by −0.01 eV. Extrapolating the basis, by runs with harder PAW files and cutoffs of up to 260 eV on a coarser mesh, and by a remainder that is fitted to higher cutoffs in small cells, changes it by +0.25 eV. The numerical error is about ±0.07 eV, mostly from the basis."]}, "run_times": {"this_property": ["G₀W₀@r²SCAN quasiparticle energies with their ground state, 2 runs (10 atoms): 15 s (25 k-points, 577 bands, 100 eV screening cutoff) and 77 s (4 k-points, 2,245 bands, 260 eV screening cutoff) on 16 vCPUs (Intel Xeon).", "G₀W₀@r²SCAN quasiparticle energies with their ground state (10 atoms, 72 k-points, 577 bands, 100 eV screening cutoff): 40 s on 60 vCPUs (Intel Xeon).", "G₀W₀@r²SCAN quasiparticle energies with their ground state, 3 runs (10 atoms, 4 k-points): from 12 s (577 bands, 100 eV screening cutoff) to 68 s (1,170 bands, 165 eV screening cutoff) on 4 vCPUs (Intel Xeon), summing to 1.8 min.", "r²SCAN+rVV10 single point with band energies, 2 runs (10 atoms, 48 k-points): 8 s (bands at 1 k-point) and 11 s (bands at 26 k-points) on 4 vCPUs (Intel Xeon).", "r²SCAN single point, 2 runs (10 atoms): 15 s (48 k-points) and 16 s (180 k-points) on 4 vCPUs (AMD EPYC).", "r²SCAN single point with band energies (10 atoms, 48 k-points, bands at 90 k-points): 9 s on 16 vCPUs (AMD EPYC).", "r²SCAN single point with band energies (10 atoms, 48 k-points, bands at 20 k-points): 14 s on 4 vCPUs (AMD EPYC).", "r²SCAN+SOC single point with band energies (10 atoms, 48 k-points, with a search for the band edges over many further k-points): 42 s on 16 vCPUs (Intel Xeon).", "r²SCAN single point with band energies (10 atoms, 48 k-points, bands at 1 k-point): 10 s on 4 vCPUs (Intel Xeon).", "Together these used 90 vCPU-minutes."]}}